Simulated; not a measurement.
{"fragment": "CH3O", "formula": "CH3O", "face": "Cu(111)", "about": "Part of a network of reactions for the thermal atomic layer deposition of Cu on itself. The slab was cut from the crystal at rev-vdW-DF2's lattice (a = 3.608 Å), and is 6.2 Å thick, with its lowest 50% of atoms held. In rev-vdW-DF2's tests of this slab with Cl, CO and an adatom, a finer k-mesh than the energies' moved an energy of adsorption by up to 0.02 eV (1.4%), a wider cell (where the site was the same) by 0.03 eV (2.2%), and more held layers by 0.04 eV (3.0%), where the percentages are of those energies' mean size.", "method": "Plane-wave PAW DFT. rev-vdW-DF2 made the structures and vibrations, from starts that learned potentials proposed, and r²SCAN+rVV10, optB88-vdW and RPBE are single points on those structures. optB88-vdW is close kin to rev-vdW-DF2, so their agreement shows little, and RPBE has no dispersion, so it binds large fragments too weakly. A star marks what is adsorbed. Each fragment is alone in its cell on a clean face, where a film that grows is crowded and rough. Energies are electronic, with no zero-point energy unless they say so. The slab is Cu64, with its lowest 32 atoms held, in a cell of 0.90 nm² by 22.5 Å, with a dipole correction. Its k-mesh is 2×2 shifted for structures and 4×4 shifted for energies, which are extrapolated from a Gaussian smearing of 0.2 eV. Each energy had a search for lower electronic states. rev-vdW-DF2's also tested for a magnet, and the other methods have spin only where it found one. Free molecules and solids were relaxed in rev-vdW-DF2 too, in cells and meshes of their own, and each method has one cutoff for them and the slab. Atoms count as bonded within 1.22 times the sum of their covalent radii plus 0.1 Å, and hollows of different stacking aren't told apart. Wavenumbers are with the slab held still, so by the reduced mass the stretch of a bond to one of its atoms is too low, by up to about half where that atom is much the lighter.", "search": "The learned potential PET-MAD relaxed 40 starts, which were made by docking it at random sites. It then tried 16 changes to the lowest. Another learned potential relaxed 96 more starts. DFT relaxed 2 of the proposed structures.", "known_errors": ["Against 9 binding energies of H, O and small molecules on Ru, Rh and Ir, derived from measurements, the mean absolute error was 0.33 eV (29% of the mean size) in rev-vdW-DF2, 0.49 (43%) in r²SCAN+rVV10, 0.33 (29%) in optB88-vdW and 0.29 (25%) in RPBE. In rev-vdW-DF2, all of them were too strong. RPBE's error is mostly that of NH₃ and two alkanes, which it binds too weakly or not at all. In rev-vdW-DF2, 7 differences between them of over 0.2 eV (0.61 on average) were 25% off, and 100% had the right sign. So rev-vdW-DF2 missed our pass mark (0.2 eV and 25%, with differences under 50% off and 85% right in sign). Trends between faces are barely tested. No measured case had a halogen, a precursor or a large ligand, or was on Mo or a compound.", "A random 75 early fragments were searched again, about three times as hard and from another seed. In rev-vdW-DF2 that found a state over 0.1 eV lower (3% of a mean formation energy) in 6 of them, by at most 0.8 eV. The larger ones among them had had about 50 to 65 starts on PET-MAD, where later ones have 112."], "first_starts_that_became_something_else_on_PET-MAD": {"HCHO* + H*": 2}, "formation_energy_eV": {"reaction": "CH4(g) + H2O(g) → CH3O* + 1.5 H2(g)", "rev-vdW-DF2": 0.9, "r²SCAN+rVV10": 0.75, "optB88-vdW": 0.8, "RPBE": 1.69, "range": "0.94 eV, 91% of their mean size (0.15 eV without RPBE)", "signs": "agree"}, "in_rev-vdW-DF2": {"bonded": "O to 3 Cu", "bonds_to_the_slab_Å": {"O5–Cu(s)": [2.02, 2.02, 2.03]}, "own_bonds_Å": {"C1–H2": 1.1, "C1–H3": 1.1, "C1–H4": 1.1, "C1–O5": 1.43}, "bader_charge_e": -0.56, "bader_charges_e": {"C1": 0.48, "H2": 0.01, "H3": 0.01, "H4": 0.01, "O5": -1.08}, "work_function_eV": {"clean": 5.02, "with_it": 4.55}, "d_band_centre_of_the_bonded_atoms_when_clean_eV": -2.44, "largest_move_of_a_slab_atom_Å": 0.1, "wavenumbers_cm-1": "86 92 130 267 278 283 990 1129 1129 1410 1436 1437 2914 2986 2989", "poses_and_their_eV_above_it_on_the_structures_mesh": [["O to 3 Cu", 0.0], ["O to 3 Cu", 0.06]], "structure_Å": "C1 0.00 0.00 2.76; H2 0.90 -0.52 3.11; H3 0.00 1.03 3.13; H4 -0.89 -0.52 3.14; O5 -0.02 0.01 1.32; Cu(s) -0.04 -1.55 0.04; Cu(s) -1.39 0.80 0.05; Cu(s) 1.32 0.80 0.04"}, "run_times": ["a search for a fragment's poses with the learned potential PET-MAD (69 atoms): 247 s on 16 vCPUs (AMD EPYC).", "relaxations with a learned potential, and not DFT (69 atoms): 5 s on one shared H100.", "rev-vdW-DF2 relaxation of a slab, 3 runs (64 to 69 atoms): 33 to 90 s each on 16 vCPUs (AMD EPYC).", "rev-vdW-DF2 single point on a slab, with a search for lower electronic states, 3 runs (64 to 69 atoms): 61 to 849 s each on 16 vCPUs (AMD EPYC, Intel Xeon).", "r²SCAN+rVV10 single point on a slab, with a search for lower electronic states, 2 runs (64 to 69 atoms): 156 to 255 s each on 16 vCPUs (AMD EPYC, Intel Xeon).", "optB88-vdW single point on a slab, with a search for lower electronic states, 2 runs (64 to 69 atoms): 51 to 97 s each on 16 vCPUs (AMD EPYC, Intel Xeon).", "RPBE single point on a slab, with a search for lower electronic states, 2 runs (64 to 69 atoms): 42 to 52 s each on 16 vCPUs (AMD EPYC).", "rev-vdW-DF2 force constants of an adsorbate by finite differences in the DFT code (69 atoms): 424 s on 16 vCPUs (AMD EPYC)."]}